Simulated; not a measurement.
{"property": "core-level binding energies and their shifts (XPS)", "surface": "hydroxylated anatase TiO₂(001), with 4.7 terminal OH per nm²", "species": "What this step leaves on the surface.", "step": "Co-reactant's ligand exchange, on hydroxylated anatase TiO₂(001), with 4.7 terminal OH per nm²: first TiF₄ binds at O–H and loses F as HF; and in this step H₂O replaces the grafted group's F with OH, releasing HF", "equation": "O–TiF₃* + H₂O → O–TiF₂(OH)* + HF", "notation": "A star marks what is bound to the surface. The atoms before a grafted atom count the surface's hydrogens that its ligands have taken, and it may be bonded to more.", "molecules": ["TiF₄, titanium tetrafluoride", "H₂O, water", "HF, hydrogen fluoride"], "structure_from": "r²SCAN+rVV10 in our DFT code relaxed it, after a search with a learned potential. In that functional the step's energy is +0.12 eV, where a negative one is downhill. That doesn't show that the step occurs, and the product may have lower forms.", "series": ["Core levels after a step on several surfaces: first TiF₄ binds at X–H and loses F as HF; and in this step H₂O replaces the grafted group's F with OH, releasing HF, changing the surface", "Core levels after a step on hydroxylated anatase TiO₂(001), with 4.7 terminal OH per nm²: first TiL₄ binds at O–H and loses L as HL; and in this step H₂O replaces the grafted group's L with OH, releasing HL, changing the ligand L"], "slab": "The slab was cut from the bulk crystal, with 4 trilayers, of which the lowest 2 are held. Split water has opened every third row of its Ti–O–Ti bridges, at places that were sought with the learned potential PET-MAD and ranked in r²SCAN+rVV10. Its back has the same ending, which is held too. Here its cell has 79 O, 37 Ti, 12 H and 2 F in all, on 1.28 nm², which makes 0.78 of the added species per nm². The spacing of the opened rows is this cell's, and the slab leaves out the real clean face's reconstruction. One OH in six gives no hydrogen bond.", "definition": "A binding energy is the energy that takes one electron out of that atom's core shell, with the other electrons relaxed and the nuclei held, as in the main line of an X-ray photoelectron spectrum (XPS). It counts from the clean face's vacuum level, with the substrate's own lines held where they are on the clean face, as spectra are aligned in practice. A measured spectrum counts from the sample's Fermi level, and so lies several eV lower, so it's the distances between the lines here, the substrate's included, that compare with one. A shift is this line less the other, so that a positive one is a higher binding energy. Its initial-state part is the change in the depth of the shell's Kohn–Sham level without a hole, and its final-state part is the rest, which is negative where the hole is better screened. Satellites, multiplets and vibrations are left out.", "method": "Plane-wave PAW DFT in VASP 6.6.1, in r²SCAN, HSE06 and PBEsol, all on that one structure, with a cutoff of 450 eV, real-space projectors, Gaussian smearing of 0.05 eV, a shifted 2×2 mesh, and the Coulomb kernel cut off across the vacuum. The PAW files are O, Ti_sv, H and F. Each energy is the difference of two self-consistent total energies, with and without the hole (ΔSCF). The hole is spherical and has no spin, and the rest of the core is frozen. The runs have no spin. The electron leaves the slab. Our own classical correction turns the thin slab, with a hole in every cell, into a thick solid with one hole. It treats the hole as a charge in a layered dielectric (after Komsa and Pasquarello, Phys. Rev. Lett. 110, 095505, 2013), whose permittivity is the slab's own answer to a field in r²SCAN. With a hole the bands' fillings are held, with few or no empty bands, so VASP's warnings of too few bands and of their order are expected. The energy is minimised until a step gains under 3 meV, or for at most 16 steps (twice, if those still gain over 30), in PBEsol from the ground state's orbitals, and then in each other functional from the last one's. That aims at the state which grows out of the ground state, though where the hole pulls an empty level down, electrons can drift into it. HSE06 took one point of that mesh, plus r²SCAN's change from there to the whole mesh. Charges are Bader's, from critic2, and count the hole's own. They're only a rough guide to a shift, since a hole makes its atom's basin swell, and the border between two atoms of one element moves easily. So a species' gain of Bader electrons overstates what the hole draws from the slab, most of all where its atom is bonded to the surface. A bond here is a distance within about 0.4 Å of the sum of two covalent radii.", "scale": "The calculation gives only differences, so each functional is made to match one measured line of each element, which no shift depends on: Ti 2p3/2 at 453.8 eV from the Fermi level in titanium (as given by the X-Ray Data Booklet), with HSE06 made to match r²SCAN on TiCl4 gas instead; O 1s at 539.9 eV in H2O gas (as given by Ozaki et al., 2016); F 1s at 694.31 eV in HF gas (as given by Beach, 1985). ", "known_errors": "Our lab check was on OH, water and small molecules on oxides, half of them on TiO₂. r²SCAN missed 14 measured shifts between two lines of one element in one sample by 0.30 eV on average, or 11% of their mean size (HSE06 by 0.31 eV and PBEsol by 0.29 eV), and by 1.1 at most, and had the right sign in 14 of the 14 of 0.2 eV or more. It missed 4 distances between lines of unlike elements by 0.34 eV on average, or 0.16% (HSE06 by 0.26 eV and PBEsol by 0.53 eV), and by 0.5 at most. That met our own marks. It had no case like this one, with such a species on this sort of substrate, so these values' errors may be larger. A transition metal's own line in a compound is less sure: r²SCAN missed 6 measured shifts of Ti, Cr, Fe and Co between gases by 0.45 eV on average, or 18% (HSE06 by 0.30 eV). The scale of Ti is set in a metallic crystal, and carries over to other materials less well. On such scales r²SCAN's binding energies of gases were off from measurements by -0.1 to +0.1 eV for Sn, -1.2 to -0.3 eV for Ti, -1.1 to -0.3 eV for Cr, +0.3 to +0.4 eV for Fe and +0.2 to +0.9 eV for Co (at most 0.3%), and no other element was tested. A distance between such a line and another element's has that error too, and shifts between like compounds should be surer. On the molecules by which we chose the PAW files, r²SCAN's shifts differed on average from those of all-electron PySCF, whose whole core relaxes, by 0.09 eV for Ti (3%; 3 molecules; 0.10 eV in the final-state part alone), 0.03 eV for O (2%; 8 molecules; 0.05 eV in the final-state part alone) and 0.03 eV for F (3%; 8 molecules; 0.01 eV in the final-state part alone). In tests on a few insulators and semiconductors, a line moved by 0.03 eV on average and 0.16 at most with the holes twice as far apart, at the same coverage (21 holes, in PBEsol); by 0.03 eV on average and 0.10 at most with a thicker slab (9 holes, in PBEsol); by 0.01 eV on average and 0.08 at most with a finer k-mesh (15 holes, in PBEsol); by 0.03 eV on average and 0.13 at most with a cutoff of 600 eV and exact projectors (9 holes, in r²SCAN). Between our thin slabs of one compound, the distance of the substrate's own lines from each other varies by up to about 0.4 eV (0.7 in SrTiO₃). No shift of a surface species from a free molecule was checked against measurements, and such a one also has the error of the face's vacuum level. The lines are for this coverage, and include the field of the species in the other cells. In three PBEsol tests outside metals, a quarter of the coverage moved a line by 0.14 to 0.37 eV, or 14 to 27% of the species' change to the vacuum level. A line also depends on its structure: bonds 0.02 Å shorter moved one molecule's Hf 4f by 0.22 eV.", "substrate": {"about": "Its own lines are of a hole on one atom near the clean slab's middle, which is only 5 Å under its outermost atoms, moved by their initial-state shifts to the mean of that element's atoms there.", "binding_energy_eV": {"Ti 2p3/2": {"r²SCAN": 463.5, "HSE06": 463.84, "PBEsol": 463.03}, "O 1s": {"r²SCAN": 535.65, "HSE06": 535.76, "PBEsol": 535.69}}, "standard_deviation_of_those_atoms'_levels_in_r²SCAN_eV": {"Ti": 0.06, "O": 0.12}, "electronic_permittivity_in_the_slab's_middle_in_r²SCAN": 5.7, "change_of_the_vacuum_level_from_the_clean_face's_in_r²SCAN_eV": 0.32}, "lines": [{"line": "Ti 2p3/2", "atom": "Ti1", "which_is": "Ti in F2HOTi, bonded to 2 F and O, and to 2 O of the surface", "atoms_like_it_with_itself": 1, "bond_lengths_ang": {"F": [1.76, 1.82], "O": [1.93], "surface O": [1.8, 2.0]}, "height_over_the_clean_face's_outermost_heavy_atom_ang": 1.0, "doubt": "Its energy was slow to settle, probably as electrons drifted into a level that the hole pulls down. So every functional's value may include some or all of that transfer, and a measured line may be split, or lie higher. ", "binding_energy_eV": {"r²SCAN": 463.84, "HSE06": 464.13, "PBEsol": 463.4}, "shifts": [{"from": "the substrate's own line", "eV": {"r²SCAN": 0.34, "HSE06": 0.29, "PBEsol": 0.37}, "initial-state_part_in_r²SCAN_eV": -0.47, "final-state_part_in_r²SCAN_eV": 0.81}, {"from": "free TiF4's Ti bonded to 4 F", "eV": {"r²SCAN": -3.53, "HSE06": -3.51, "PBEsol": -3.54}, "initial-state_part_in_r²SCAN_eV": -0.91, "final-state_part_in_r²SCAN_eV": -2.62}], "in_r²SCAN": {"bader_charge_without_and_with_the_hole_e": [2.36, 2.18], "species'_gain_of_bader_electrons_with_the_hole": 0.68, "correction_for_the_hole's_images_already_included_eV": 2.56}}, {"line": "O 1s", "atom": "O2", "which_is": "O in F2HOTi, bonded to H and Ti, and to Ti of the surface", "atoms_like_it_with_itself": 1, "bond_lengths_ang": {"H": [0.99], "Ti": [1.93], "surface Ti": [2.07]}, "hydrogen_bonds": ["donated to O, 1.72 Å from the H"], "height_over_the_clean_face's_outermost_heavy_atom_ang": 0.2, "binding_energy_eV": {"r²SCAN": 536.73, "HSE06": 536.81, "PBEsol": 536.7}, "shifts": [{"from": "the substrate's own line", "eV": {"r²SCAN": 1.07, "HSE06": 1.06, "PBEsol": 1.02}, "initial-state_part_in_r²SCAN_eV": -0.03, "final-state_part_in_r²SCAN_eV": 1.1}, {"from": "free H2O's O bonded to 2 H", "eV": {"r²SCAN": -3.17, "HSE06": -3.09, "PBEsol": -3.2}, "initial-state_part_in_r²SCAN_eV": 0.66, "final-state_part_in_r²SCAN_eV": -3.83}], "in_r²SCAN": {"bader_charge_without_and_with_the_hole_e": [-1.25, -0.82], "species'_gain_of_bader_electrons_with_the_hole": 0.34, "correction_for_the_hole's_images_already_included_eV": 2.52}}, {"line": "F 1s", "atom": "F3", "which_is": "F in F2HOTi, bonded to Ti", "atoms_like_it_with_itself": 2, "bond_lengths_ang": {"Ti": [1.82]}, "hydrogen_bonds": ["accepted from O, 1.87 Å from the H"], "height_over_the_clean_face's_outermost_heavy_atom_ang": 1.7, "binding_energy_eV": {"r²SCAN": 690.02, "HSE06": 690.02, "PBEsol": 690.01}, "shifts": [{"from": "free TiF4's F bonded to Ti", "eV": {"r²SCAN": -2.81, "HSE06": -2.83, "PBEsol": -2.8}, "initial-state_part_in_r²SCAN_eV": -1.2, "final-state_part_in_r²SCAN_eV": -1.61}], "in_r²SCAN": {"bader_charge_without_and_with_the_hole_e": [-0.68, 0.03], "species'_gain_of_bader_electrons_with_the_hole": 0.3, "range_of_the_like_atoms'_initial-state_shifts_from_this_one_eV": [0.0, 0.28], "correction_for_the_hole's_images_already_included_eV": 2.76}}, {"line": "O 1s", "atom": "O4", "which_is": "surface O bonded to H and Ti, and to Ti of the species", "atoms_like_it_with_itself": 1, "bond_lengths_ang": {"H": [0.99], "Ti": [1.95], "species Ti": [2.0]}, "hydrogen_bonds": ["donated to O, 1.62 Å from the H"], "height_over_the_clean_face's_outermost_heavy_atom_ang": -0.3, "binding_energy_eV": {"r²SCAN": 536.6, "HSE06": 536.69, "PBEsol": 536.58}, "shifts": [{"from": "the substrate's own line", "eV": {"r²SCAN": 0.95, "HSE06": 0.93, "PBEsol": 0.9}, "initial-state_part_in_r²SCAN_eV": -0.09, "final-state_part_in_r²SCAN_eV": 1.04}], "in_r²SCAN": {"bader_charge_without_and_with_the_hole_e": [-1.28, -0.82], "correction_for_the_hole's_images_already_included_eV": 2.46}}, {"line": "Ti 2p3/2", "atom": "Ti5", "which_is": "surface Ti bonded to 5 O, and to O of the species", "atoms_like_it_with_itself": 1, "bond_lengths_ang": {"O": [1.79, 1.95, 1.99, 2.05, 2.06], "species O": [2.07]}, "height_over_the_clean_face's_outermost_heavy_atom_ang": -1.4, "binding_energy_eV": {"r²SCAN": 463.43, "HSE06": 463.68, "PBEsol": 462.98}, "shifts": [{"from": "the substrate's own line", "eV": {"r²SCAN": -0.07, "HSE06": -0.16, "PBEsol": -0.05}, "initial-state_part_in_r²SCAN_eV": -0.19, "final-state_part_in_r²SCAN_eV": 0.12}], "in_r²SCAN": {"bader_charge_without_and_with_the_hole_e": [2.3, 2.09], "correction_for_the_hole's_images_already_included_eV": 2.33}}, {"line": "O 1s", "atom": "O6", "which_is": "surface O bonded to Ti, and to Ti of the species", "atoms_like_it_with_itself": 1, "bond_lengths_ang": {"Ti": [1.79], "species Ti": [1.8]}, "height_over_the_clean_face's_outermost_heavy_atom_ang": 0.1, "binding_energy_eV": {"r²SCAN": 535.82, "HSE06": 535.87, "PBEsol": 535.88}, "shifts": [{"from": "the substrate's own line", "eV": {"r²SCAN": 0.17, "HSE06": 0.12, "PBEsol": 0.19}, "initial-state_part_in_r²SCAN_eV": -0.21, "final-state_part_in_r²SCAN_eV": 0.38}], "in_r²SCAN": {"bader_charge_without_and_with_the_hole_e": [-1.06, -0.68], "correction_for_the_hole's_images_already_included_eV": 2.49}}], "agreement_of_the_functionals": {"shifts_whose_sign_they_agree_on": 7, "shifts_whose_sign_they_disagree_on": 0, "other_shifts_within_0.1_eV_of_zero_in_one_or_more": 1, "their_mean_span": "0.07 eV, or 4% of the shifts' mean size"}, "clean_face's_top_atoms'_binding_energies_in_r²SCAN_eV": ["O bonded to H and Ti, 0.1 Å deep: 536.17", "O bonded to H and Ti, 0.1 Å deep: 536.97", "Ti bonded to 5 O, 1.7 Å deep: 463.21", "O bonded to 2 Ti, 0.9 Å deep: 535.73", "O bonded to 3 Ti, 1.9 Å deep: 535.79", "O bonded to 3 Ti, 3.5 Å deep: 535.63"], "structure": {"about": "In Å, with z along the outward normal. The atoms with lines are numbered, and the rest of the species and the slab's nearest atoms follow.", "cell_ang": [[11.325, 0.0, 0.0], [0.0, 11.325, 0.0], [0.0, 0.0, 24.0]], "atoms": ["Ti1 0.00 0.00 0.00", "O2 0.88 -1.54 -0.74", "F3 1.61 0.45 0.73", "O4 -1.20 -0.87 -1.34", "Ti5 -0.21 -2.18 -2.38", "O6 -0.18 1.53 -0.93", "F -1.09 -0.14 1.38", "H 1.87 -1.53 -0.74", "H -2.20 -0.91 -1.29", "O 3.52 -1.27 -1.14", "Ti -0.26 2.42 -2.48", "O -0.26 -3.90 -1.87", "H 2.90 1.32 -0.31", "O 1.67 -2.18 -3.02", "O -0.24 -1.74 -4.38", "O -2.14 -2.38 -3.07", "H 3.64 -0.28 -1.07", "O -3.80 -1.14 -1.28", "Ti 3.57 -2.33 -2.57", "O 3.58 1.30 -1.01", "O 1.63 2.12 -2.94", "O -0.27 4.12 -1.95", "O -2.16 2.08 -2.89", "H -4.07 -0.18 -1.12", "Ti 1.62 -1.83 -4.92", "Ti -2.10 -1.87 -4.91", "O 3.57 -4.00 -1.90", "Ti -0.27 -5.53 -2.69", "Ti -4.00 -2.34 -2.59", "O -0.27 1.98 -4.47"]}, "run_times": ["the ground state of a slab in VASP, in PBEsol and then r²SCAN, with its answer to a field (130 atoms): 1,471 s on 16 vCPUs (AMD EPYC).", "the ground state of a slab in VASP, in PBEsol and then r²SCAN and then HSE06 (130 atoms): 3,877 s on 16 vCPUs (AMD EPYC).", "a core hole of a slab in VASP, in PBEsol and then r²SCAN, 6 runs (130 atoms): 756 to 914 s each on 16 vCPUs (AMD EPYC, Intel Xeon).", "a core hole of a slab in VASP, in PBEsol and then r²SCAN and then HSE06, 6 runs (130 atoms): 2,358 to 3,694 s each on 16 vCPUs (AMD EPYC, Intel Xeon)."]}